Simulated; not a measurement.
{"formula": "LaRhPN", "space_group": "P4/nmm", "property": "plasma frequency and Fermi velocity", "method": {"name": "r²SCAN", "program": "The DFT code and BoltzTraP2 26.3.1", "known_error": "In our tests on 28 metals, its plasma frequencies missed the measured ones by 13% in the median and were mostly too high, most of all in the magnets Fe and FeSn, at 1.7 and 2.6 times the measured."}, "notes": ["BoltzTraP2 interpolated the bands from 400 irreducible k-points. The sums over the Fermi surface are at 300 K, without spin–orbit coupling. The plasma frequency is Drude's, unscreened. All electrons are taken to have one mean free path λ, which isn't calculated. Correlations that make electrons heavier are left out."], "values": {"plasma_frequency_eV": 2.69, "rms_fermi_velocity_1e5_m_per_s": 3.14, "resistivity_times_mean_free_path_1e-16_ohm_m2": 23.3, "lowest_plasma_frequency_eV": 2.38, "highest_plasma_frequency_eV": 3.23, "resistivity_times_mean_free_path_along_best_axis_1e-16_ohm_m2": 15.8, "resistivity_times_mean_free_path_along_worst_axis_1e-16_ohm_m2": 30.6}, "structure": {"origin_choice": 2, "cell": {"a": 3.92, "c": 8.229}, "sites": [["La", "2c", 0.25, 0.25, 0.3369], ["Rh", "2a", 0.75, 0.25, 0], ["P", "2c", 0.25, 0.25, 0.8417], ["N", "2c", 0.25, 0.25, 0.6369]], "relaxed_in": "r²SCAN", "starting_structure": "a calculated one from the Alexandria database"}, "ground_state": {"method": "r²SCAN", "program": "dft", "energy_above_hull_meV_per_atom": 0, "magnetic_order": "none"}, "notes_on_the_results": {"notes": ["The plasma frequency is 2.38 eV in the ab plane and 3.23 along c, with a root mean square of 2.69. On their own k-mesh, these sums have 0.45 states per eV and atom at the Fermi level.", "The resistivity times λ is 30.6 × 10⁻¹⁶ Ω m² in the ab plane and 15.8 along c, with a harmonic mean of 23.3."]}, "run_times": {"this_property": ["r²SCAN single point with band energies, 2 runs (8 atoms, 384 k-points): 15 s (bands at 165 k-points) and 16 s (bands at 72 k-points) on 4 vCPUs (AMD EPYC).", "r²SCAN single point with band energies, 3 runs (8 atoms, 384 k-points): from 10 s (bands at 320 k-points) to 11 s (bands at 400 k-points) on 16 vCPUs (AMD EPYC), summing to 31 s.", "BoltzTraP2, band interpolation and Boltzmann transport, 3 runs (8 atoms, 4 bands): from 3 s (72 irreducible k-points) to 3 s (400 irreducible k-points) on 4 vCPUs (Intel Xeon), summing to 9 s.", "Together these used 11 vCPU-minutes."]}}